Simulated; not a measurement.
{"formula": "LaAsO4", "space_group": "I4_1/amd", "property": "electric field gradients and quadrupole couplings", "method": {"name": "r²SCAN", "program": "dft", "known_error": "In our tests on 74 crystals, 83 quadrupole couplings of various elements lay typically 10% from the measured ones, and within 25% four times in five, though small ones can be far off."}, "notes": ["The gradients are for atoms at rest. Vzz is the tensor's principal value of largest size. A coupling is the size of eQVzz/h, for the isotope's tabulated quadrupole moment Q (Stone, IAEA, INDC(NDS)-0833, 2021).", "The remaining notes are on the crystal's structure and ground state.", "The gap in r²SCAN is typically 20 to 30% too narrow, by our tests."], "caution": "The crystal's structure or ground state is in some doubt; see the notes after the results.", "values": {"sites": {"La": {"Vzz_1e21_V_per_m2": -4.87, "asymmetry": 0.0, "isotope": "139La", "quadrupole_coupling_size_MHz": 24.2, "highest_NQR_line_MHz": 5.19}, "As": {"Vzz_1e21_V_per_m2": -3.36, "asymmetry": 0.0, "Vzz_axis": "along c", "isotope": "75As", "quadrupole_coupling_size_MHz": 25.3, "highest_NQR_line_MHz": 12.6}, "O": {"Vzz_1e21_V_per_m2": 12.6, "asymmetry": 0.05, "isotope": "17O", "quadrupole_coupling_size_MHz": 7.83, "highest_NQR_line_MHz": 2.35}}}, "structure": {"origin_choice": 2, "cell": {"a": 7.401, "c": 6.568}, "sites": [["La", "4a", 0, 0.75, 0.125], ["As", "4b", 0, 0.25, 0.375], ["O", "16h", 0, 0.0731, 0.2118]], "relaxed_in": "r²SCAN", "starting_structure": "a calculated one from the Alexandria database"}, "ground_state": {"method": "r²SCAN", "program": "dft", "energy_above_hull_meV_per_atom": 15, "magnetic_order": "none"}, "notes_on_the_results": {"notes": ["By Löwdin's projections, As's p orbital along the axis of Vzz holds 0.66 electrons, and the two across it 0.67 each on average. These counts move charge from anions to cations, so they compare only between sites with like neighbours, and to about 0.03 electron. In our tests an imbalance of under 0.2 electron followed the gradient poorly.", "The remaining notes are on the crystal's structure and ground state.", "The crystal lies 15 meV per atom above another structure of this formula, one from the Materials Project in space group P2_1/c."]}, "run_times": {"this_property": ["r²SCAN single point with electric field gradients (12 atoms, 6×6×6 k-mesh): 10 s on 4 vCPUs (AMD EPYC).", "r²SCAN single point (12 atoms, 6×6×6 k-mesh): 12 s on 4 vCPUs (AMD EPYC).", "Together these used 88 vCPU-seconds."]}}